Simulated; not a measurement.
{"formula": "Zr3AlO", "space_group": "Cmcm", "property": "relaxed structure and formation energy", "method": {"name": "r²SCAN", "program": "dft", "known_error": "On compounds other than oxides and halides in our tests, it missed measured formation enthalpies by 0.06 eV per atom and volumes by 1.6% on average. Its competing phases and elements may have used one too. Put on one zero, their energies agreed within 0.13 meV per atom in nine of ten, but about one magnetic run in fifty ended in another state."}, "notes": ["A learned potential took the relaxation's first steps, and DFT finished it. No distortion of lower symmetry was looked for, except any that an order of spins or orbitals brings, so the crystal may be unstable against one.", "The hull is built from a list of measured and predicted phases of these elements, in the same method. Most of those were relaxed by a learned potential and then loosely by DFT, which in a few left the potential's cell as it was.", "In our tests the cohesive energies of 22 transition metals missed by 0.4 eV per atom on average, and a compound carries its elements' errors in proportion.", "The states at the Fermi level are averaged over about 0.1 eV.", "A label such as Zr1 counts that element's sites, in the structure's order.", "The formation energy is relative to ω-Zr (lower in r²SCAN than its usual form), fcc Al and O₂ molecules.", "Our list of phases has no other structure of this formula, so none was compared."], "values": {"formation_energy_eV_per_atom": -1.417, "energy_above_hull_meV_per_atom": 3, "cohesive_energy_eV_per_atom": 6.12, "band_gap_eV": 0.0, "states_at_fermi_level_per_eV_per_atom": 0.48, "unenhanced_sommerfeld_coefficient_mJ_per_K2_per_mol_of_atoms": 1.14, "density_g_per_cm3": 6.1, "volume_Å3_per_atom": 17.24, "magnetic_order": "none", "dimensions_of_bonding": 3, "is_polar": false, "nearest_neighbours_Å": {"Zr–O": 2.29, "Zr–Al": 2.83}, "neighbours": {"Zr1": "2 O at 2.29 Å (153° apart), 3 Al (2 at 2.83 and 1 at 3.44 Å) and 10 Zr (4 at 3.22, 4 at 3.29 and 2 at 3.39 Å)", "Zr2": "2 O at 2.31 Å (94° apart), 3 Al (2 at 2.85 and 1 at 2.93 Å) and 10 Zr at 3.14 to 3.63 Å", "Al": "9 Zr (8 at 2.83 to 2.93 and 1 at 3.44 Å) and 2 Al at 3.39 Å", "O": "6 Zr (2 at 2.29 and 4 at 2.31 Å) [OZr₆ octahedron, angles 86 to 94°]"}, "lowest_mixture_of_other_formulas": [{"formula": "Zr4Al3", "space_group": "P6/mmm", "share_of_atoms": 0.467, "formation_energy_eV_per_atom": -0.512, "structure_is_from": "the Materials Project"}, {"formula": "Zr2O", "space_group": "P-31m", "share_of_atoms": 0.4, "formation_energy_eV_per_atom": -1.985, "structure_is_from": "OQMD"}, {"formula": "ZrO", "space_group": "P-62m", "share_of_atoms": 0.133, "formation_energy_eV_per_atom": -2.905, "structure_is_by_analogy": true}], "energy_above_that_mixture_meV_per_atom": 3}, "structure": {"cell": {"a": 3.388, "b": 11.424, "c": 8.91}, "sites": [["Zr", "4c", 0, 0.0462, 0.25], ["Zr", "8f", 0, 0.3673, 0.046], ["Al", "4c", 0, 0.7447, 0.25], ["O", "4a", 0, 0, 0]], "relaxed_in": "r²SCAN", "before_relaxation": {"source": "a calculated one from the Alexandria database", "space_group": "Cmcm", "cell": {"a": 3.412, "b": 11.443, "c": 8.958}, "sites": [["Zr", "4c", 0, 0.046, 0.25], ["Zr", "8f", 0, 0.3668, 0.0453], ["Al", "4c", 0, 0.7455, 0.25], ["O", "4a", 0, 0, 0]]}}, "notes_on_the_results": {"notes": ["The relaxed crystal is itself among the listed phases, one from Alexandria.", "No lower state came from starting with parallel spins."]}, "run_times": {"relaxation_and_ground_state": ["The learned potential PET-MAD, first guess at the structure, which DFT may not use (10 atoms): 12 s on 4 vCPUs (Intel Xeon).", "r²SCAN single point, 5 runs (10 atoms): from 5 s (180 k-points, light settings) to 23 s (576 k-points) on 4 vCPUs, summing to 58 s.", "r²SCAN relaxation (10 atoms, 288 k-points, 5 steps): 18 s on 4 vCPUs (Intel Xeon 6975P-C).", "r²SCAN relaxation (10 atoms, 576 k-points, 4 steps): 3 s on one H100 GPU.", "r²SCAN single point with band energies (10 atoms, 288 k-points, bands at 242 k-points): 8 s on 16 vCPUs (AMD EPYC).", "Together these used 8.0 vCPU-minutes and 3 s of an H100."]}}